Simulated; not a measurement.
{"formula": "Y4Bi2SbSe", "space_group": "P2/m", "property": "Bader charges", "method": {"name": "r²SCAN+rVV10, with Bader's analysis of the density", "program": "our DFT code", "known_error": "In our tests on over 100 crystals, our DFT code's and VASP's mean charges of an element differed by 0.01 e in the median, and by about 0.3 e at most, in perchlorates, where our DFT code's match a calculation with all the electrons."}, "notes": ["A Bader charge is not an oxidation state: in a salt it's usually smaller, and in an alloy it also counts how the atoms share the space.", "Our own script averages the atoms' charges, and gives any maximum of the density on a bond between two like atoms of a non-metal or metalloid to those atoms.", "Electrons between the atoms, as in an electride, count as an atom's unless the density has a maximum there.", "The values leave out spin–orbit coupling."], "structure": {"cell": {"a": 7.51, "b": 4.34, "c": 7.521, "beta": 109.52}, "sites": [["Y", "2m", 0.2507, 0, 0.7417], ["Y", "2n", 0.2556, 0.5, 0.2596], ["Bi", "1a", 0, 0, 0], ["Bi", "1e", 0.5, 0.5, 0], ["Sb", "1f", 0, 0.5, 0.5], ["Se", "1g", 0.5, 0, 0.5]], "relaxed_in": "r²SCAN+rVV10", "starting_structure": "a calculated one from the Alexandria database"}, "values": {"mean_charges_e": {"Y": 1.71, "Bi": -1.73, "Sb": -1.85, "Se": -1.56}, "mean_basin_volumes_Å3": {"Y": 17.0, "Bi": 43.0, "Sb": 41.8, "Se": 35.1}}, "ground_state": {"method": "r²SCAN+rVV10", "program": "our DFT code", "energy_above_hull_meV_per_atom": 13, "magnetic_order": "none"}, "run_times": {"this_property": ["Our DFT code, r²SCAN+rVV10 single point with Bader charges (8 atoms, 384 k-points): 15 s on 16 vCPUs (AMD EPYC)."]}}